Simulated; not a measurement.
{"formula": "CaGeSe2", "space_group": "Pmc2_1", "property": "band gap", "method": {"name": "HSE06, without phonons or spin–orbit coupling, but for the values that name the coupling", "program": "dft", "known_error": "In our tests on 27 semiconductors to which it gave under 1 eV, HSE06 missed the measured gap by 0.2 eV on average."}, "notes": ["HSE06's band edges were sought on its k-mesh, at points where the ground state's bands lie at or near their edges, and where its own levels pointed to a narrower gap. So a place that symmetry doesn't fix is usually taken from those bands, and is only rough.", "In our tests on 16 gaps under 4 eV, HSE06 with the coupling was 0.2 eV narrower than measured on average, and it can be 1 eV narrower in an ionic crystal.", "Coordinates of k are in the reciprocal axes of the conventional cell."], "caution": "The crystal's structure or ground state is in some doubt; see the notes after the results.", "values": {"band_gap_eV": 0.97, "gap_type": "indirect, but nearly direct", "valence_top_at": "near k = (0.04, 0.5, 0)", "conduction_bottom_at": "zone-boundary point k = (0, 0.5, 0)", "least_direct_gap_eV": 0.98, "least_direct_gap_at": "zone-boundary point k = (0, 0.5, 0)", "band_gap_with_spin_orbit_eV": 0.91}, "structure": {"cell": {"a": 4.114, "b": 4.12, "c": 11.305}, "sites": [["Ca", "2a", 0, 0.2045, 0], ["Ge", "2b", 0.5, 0.3682, 0.2322], ["Se", "2a", 0, 0.2401, 0.7232], ["Se", "2b", 0.5, 0.2963, 0.4469]], "relaxed_in": "r²SCAN", "starting_structure": "a calculated one from the Open Quantum Materials Database"}, "ground_state": {"method": "r²SCAN", "program": "dft", "energy_above_hull_meV_per_atom": 64, "band_gap_eV": 0.8, "magnetic_order": "none"}, "notes_on_the_results": {"notes": ["At their nearest, the two edges' k-points lie 0.06 Å⁻¹ apart.", "The gap with spin–orbit coupling is HSE06's, less the 0.06 eV that the coupling takes from the gap in r²SCAN on this structure.", "The remaining notes are on the crystal's structure and ground state.", "Started from a learned potential's guess instead, DFT relaxes the crystal into another form, with space group Pmc2_1 and 25.54 Å³ per atom, which is 24 meV per atom lower.", "Another structure of this formula, one from Alexandria in space group Pm, lies 25 meV per atom below the crystal."]}, "run_times": {"this_property": ["HSE06 single point with band energies (8 atoms, 96 k-points, bands at 3 k-points): 36 s on 16 vCPUs (Intel Xeon).", "r²SCAN+SOC single point with band energies (8 atoms, 50 k-points, with a search for the band edges over many further k-points): 46 s on 16 vCPUs (Intel Xeon).", "Together these used 22 vCPU-minutes.", "Of these, the runs added for a study of the band edges with spin–orbit coupling (methods run: r²SCAN+SOC) used 12 vCPU-minutes.", "A calculation may also rest on runs that weren't added for it."]}}